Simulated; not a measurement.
{"series": "Core levels after adsorption of Hacac on the bare (110) faces of zinc-blende semiconductors", "what_changes": "the compound", "about": "These values are gathered from the members' own records, and the series may have further members that aren't given here. A pair of members is compared in the methods that have both. The methods disagree on it if two put it in opposite orders, each by more than any stated margin, and it's otherwise too close to tell if one is within that margin. Signs are counted likewise. A percentage is null where the mean size is within the margin. Agreement between methods doesn't show that they're right.", "quantities": [{"quantity": "O 1s binding energy from the clean face's vacuum level, in eV", "methods_and_checks": ["Plane-wave PAW DFT in VASP 6.6.1, as the difference of total energies with and without a core hole, corrected on a surface for the hole's periodic images. Each functional takes the same structure, which r²SCAN+rVV10 in our DFT code relaxed, mostly from a learned potential's proposal. Each element's binding energies are tied to one measured line, so the functionals' agreement on their size shows little, and it's their changes between members that test them. The runs have a frozen core, and on our test molecules r²SCAN's 2p shifts of Al, Si, P and S were on average 6 to 7% larger than all-electron PySCF's, by up to 0.6 eV, and some metals' were off by as large a share or more. A small shift whose initial- and final-state parts nearly cancel can be off by a larger one. A member with unlike atoms of an element gives the sort that its note names. Unless the quantity names an element, that atom can be of another element from one member to the next, as the one that binds comes first. Outside metals each face has its own zero, its vacuum level, so a change of binding energy between faces includes that of their potentials, and spectra wouldn't show it as it stands. Members can differ in their site and coverage, and their own records have the known errors."], "members": [{"member": "bare GaAs(110)", "note": "1s of O in Hacac, bonded to C, and to Ga of the surface; its own record has a doubt; its sort is unchecked against measurements. Its energy was slow to settle, probably as electrons drifted into a level that the hole pulls down, so every functional's value may include some or all of that transfer.", "HSE06": 537.47, "PBEsol": 537.54}, {"member": "bare InP(110)", "note": "1s of O in Hacac, bonded to C, and to In of the surface; its own record has a doubt; its sort is unchecked against measurements. Its energy was slow to settle, probably as electrons drifted into a level that the hole pulls down, so every functional's value may include some or all of that transfer.", "HSE06": 537.21, "PBEsol": 537.24}, {"member": "bare In₀.₅Ga₀.₅As(110)", "note": "1s of O in Hacac, bonded to C, and to Ga of the surface; its own record has a doubt; its sort is unchecked against measurements. Its energy was slow to settle, probably as electrons drifted into a level that the hole pulls down, so every functional's value may include some or all of that transfer.", "HSE06": 537.38, "PBEsol": 537.41}, {"member": "bare zinc-blende ZnS(110)", "note": "1s of O in Hacac, bonded to C, and to Zn of the surface; its own record has a doubt; its sort is unchecked against measurements. Its energy was slow to settle, probably as electrons drifted into a level that the hole pulls down, so every functional's value may include some or all of that transfer.", "HSE06": 537.71, "PBEsol": 537.74}]}, {"quantity": "shift from free Hacac's O bonded to C, in eV", "methods_and_checks": ["Plane-wave PAW DFT in VASP 6.6.1, as the difference of total energies with and without a core hole, corrected on a surface for the hole's periodic images. Each functional takes the same structure, which r²SCAN+rVV10 in our DFT code relaxed, mostly from a learned potential's proposal. Each element's binding energies are tied to one measured line, so the functionals' agreement on their size shows little, and it's their changes between members that test them. The runs have a frozen core, and on our test molecules r²SCAN's 2p shifts of Al, Si, P and S were on average 6 to 7% larger than all-electron PySCF's, by up to 0.6 eV, and some metals' were off by as large a share or more. A small shift whose initial- and final-state parts nearly cancel can be off by a larger one. A member with unlike atoms of an element gives the sort that its note names. Unless the quantity names an element, that atom can be of another element from one member to the next, as the one that binds comes first. Outside metals each face has its own zero, its vacuum level, so a change of binding energy between faces includes that of their potentials, and spectra wouldn't show it as it stands. Members can differ in their site and coverage, and their own records have the known errors."], "members": [{"member": "bare GaAs(110)", "note": "1s of O in Hacac, bonded to C, and to Ga of the surface; counted from free Hacac's O bonded to C; its own record has a doubt; its sort is unchecked against measurements. Its energy was slow to settle, probably as electrons drifted into a level that the hole pulls down, so every functional's value may include some or all of that transfer.", "HSE06": 0.28}, {"member": "bare InP(110)", "note": "1s of O in Hacac, bonded to C, and to In of the surface; counted from free Hacac's O bonded to C; its own record has a doubt; its sort is unchecked against measurements. Its energy was slow to settle, probably as electrons drifted into a level that the hole pulls down, so every functional's value may include some or all of that transfer."}, {"member": "bare In₀.₅Ga₀.₅As(110)", "note": "1s of O in Hacac, bonded to C, and to Ga of the surface; counted from free Hacac's O bonded to C; its own record has a doubt; its sort is unchecked against measurements. Its energy was slow to settle, probably as electrons drifted into a level that the hole pulls down, so every functional's value may include some or all of that transfer.", "HSE06": 0.2}, {"member": "bare zinc-blende ZnS(110)", "note": "1s of O in Hacac, bonded to C, and to Zn of the surface; counted from free Hacac's O bonded to C; its own record has a doubt; its sort is unchecked against measurements. Its energy was slow to settle, probably as electrons drifted into a level that the hole pulls down, so every functional's value may include some or all of that transfer.", "PBEsol": 0.41}]}, {"quantity": "C 1s binding energy from the clean face's vacuum level, in eV", "methods_and_checks": ["Plane-wave PAW DFT in VASP 6.6.1, as the difference of total energies with and without a core hole, corrected on a surface for the hole's periodic images. Each functional takes the same structure, which r²SCAN+rVV10 in our DFT code relaxed, mostly from a learned potential's proposal. Each element's binding energies are tied to one measured line, so the functionals' agreement on their size shows little, and it's their changes between members that test them. The runs have a frozen core, and on our test molecules r²SCAN's 2p shifts of Al, Si, P and S were on average 6 to 7% larger than all-electron PySCF's, by up to 0.6 eV, and some metals' were off by as large a share or more. A small shift whose initial- and final-state parts nearly cancel can be off by a larger one. A member with unlike atoms of an element gives the sort that its note names. Unless the quantity names an element, that atom can be of another element from one member to the next, as the one that binds comes first. Outside metals each face has its own zero, its vacuum level, so a change of binding energy between faces includes that of their potentials, and spectra wouldn't show it as it stands. Members can differ in their site and coverage, and their own records have the known errors."], "members": [{"member": "bare GaAs(110)", "note": "1s of C in Hacac, bonded to O and 2 C; its own record has a doubt; its sort is unchecked against measurements. Its energy was slow to settle, probably as electrons drifted into a level that the hole pulls down, so every functional's value may include some or all of that transfer.", "HSE06": 292.22, "PBEsol": 291.72}, {"member": "bare InP(110)", "note": "1s of C in Hacac, bonded to O and 2 C; its own record has a doubt; its sort is unchecked against measurements. Its energy was slow to settle, probably as electrons drifted into a level that the hole pulls down, so every functional's value may include some or all of that transfer.", "HSE06": 292.23, "PBEsol": 291.72}, {"member": "bare In₀.₅Ga₀.₅As(110)", "note": "1s of C in Hacac, bonded to O and 2 C; its own record has a doubt; its sort is unchecked against measurements. Its energy was slow to settle, probably as electrons drifted into a level that the hole pulls down, so every functional's value may include some or all of that transfer.", "HSE06": 292.11, "PBEsol": 291.61}, {"member": "bare zinc-blende ZnS(110)", "note": "1s of C in Hacac, bonded to O and 2 C; its own record has a doubt; its sort is unchecked against measurements. Its energy was slow to settle, probably as electrons drifted into a level that the hole pulls down, so every functional's value may include some or all of that transfer. Its values, but for PBEsol's, are from a second start, which stops sooner, with less transfer of electrons, and where a transfer is real the first may be the better.", "HSE06": 293.21, "PBEsol": 292.76}]}, {"quantity": "shift from free Hacac's C bonded to O and 2 C, in eV", "methods_and_checks": ["Plane-wave PAW DFT in VASP 6.6.1, as the difference of total energies with and without a core hole, corrected on a surface for the hole's periodic images. Each functional takes the same structure, which r²SCAN+rVV10 in our DFT code relaxed, mostly from a learned potential's proposal. Each element's binding energies are tied to one measured line, so the functionals' agreement on their size shows little, and it's their changes between members that test them. The runs have a frozen core, and on our test molecules r²SCAN's 2p shifts of Al, Si, P and S were on average 6 to 7% larger than all-electron PySCF's, by up to 0.6 eV, and some metals' were off by as large a share or more. A small shift whose initial- and final-state parts nearly cancel can be off by a larger one. A member with unlike atoms of an element gives the sort that its note names. Unless the quantity names an element, that atom can be of another element from one member to the next, as the one that binds comes first. Outside metals each face has its own zero, its vacuum level, so a change of binding energy between faces includes that of their potentials, and spectra wouldn't show it as it stands. Members can differ in their site and coverage, and their own records have the known errors."], "members": [{"member": "bare GaAs(110)", "note": "1s of C in Hacac, bonded to O and 2 C; counted from free Hacac's C bonded to O and 2 C (the mean of 2 such atoms, at 292.87 eV in r²SCAN); its own record has a doubt; its sort is unchecked against measurements. Its energy was slow to settle, probably as electrons drifted into a level that the hole pulls down, so every functional's value may include some or all of that transfer.", "HSE06": -0.83, "PBEsol": -1.13}, {"member": "bare InP(110)", "note": "1s of C in Hacac, bonded to O and 2 C; counted from free Hacac's C bonded to O and 2 C (the mean of 2 such atoms, at 292.87 eV in r²SCAN); its own record has a doubt; its sort is unchecked against measurements. Its energy was slow to settle, probably as electrons drifted into a level that the hole pulls down, so every functional's value may include some or all of that transfer.", "HSE06": -0.82, "PBEsol": -1.13}, {"member": "bare In₀.₅Ga₀.₅As(110)", "note": "1s of C in Hacac, bonded to O and 2 C; counted from free Hacac's C bonded to O and 2 C (the mean of 2 such atoms, at 292.87 eV in r²SCAN); its own record has a doubt; its sort is unchecked against measurements. Its energy was slow to settle, probably as electrons drifted into a level that the hole pulls down, so every functional's value may include some or all of that transfer.", "HSE06": -0.94, "PBEsol": -1.24}, {"member": "bare zinc-blende ZnS(110)", "note": "1s of C in Hacac, bonded to O and 2 C; counted from free Hacac's C bonded to O and 2 C (the mean of 2 such atoms, at 292.87 eV in r²SCAN); its own record has a doubt; its sort is unchecked against measurements. Its energy was slow to settle, probably as electrons drifted into a level that the hole pulls down, so every functional's value may include some or all of that transfer. Its values, but for PBEsol's, are from a second start, which stops sooner, with less transfer of electrons, and where a transfer is real the first may be the better.", "HSE06": 0.17, "PBEsol": -0.1}]}, {"quantity": "shift from free Hacac's O bonded to H and C, in eV", "methods_and_checks": ["Plane-wave PAW DFT in VASP 6.6.1, as the difference of total energies with and without a core hole, corrected on a surface for the hole's periodic images. Each functional takes the same structure, which r²SCAN+rVV10 in our DFT code relaxed, mostly from a learned potential's proposal. Each element's binding energies are tied to one measured line, so the functionals' agreement on their size shows little, and it's their changes between members that test them. The runs have a frozen core, and on our test molecules r²SCAN's 2p shifts of Al, Si, P and S were on average 6 to 7% larger than all-electron PySCF's, by up to 0.6 eV, and some metals' were off by as large a share or more. A small shift whose initial- and final-state parts nearly cancel can be off by a larger one. A member with unlike atoms of an element gives the sort that its note names. Unless the quantity names an element, that atom can be of another element from one member to the next, as the one that binds comes first. Outside metals each face has its own zero, its vacuum level, so a change of binding energy between faces includes that of their potentials, and spectra wouldn't show it as it stands. Members can differ in their site and coverage, and their own records have the known errors."], "members": [{"member": "bare GaAs(110)", "note": "1s of O in Hacac, bonded to H and C; counted from free Hacac's O bonded to H and C; its own record has a doubt; its sort is unchecked against measurements. Its energy was slow to settle, probably as electrons drifted into a level that the hole pulls down, so every functional's value may include some or all of that transfer.", "HSE06": 0.11, "PBEsol": -0.06}, {"member": "bare InP(110)", "note": "1s of O in Hacac, bonded to H and C; counted from free Hacac's O bonded to H and C; its own record has a doubt; its sort is unchecked against measurements. Its energy was slow to settle, probably as electrons drifted into a level that the hole pulls down, so every functional's value may include some or all of that transfer.", "HSE06": -0.13, "PBEsol": -0.28}, {"member": "bare In₀.₅Ga₀.₅As(110)", "note": "1s of O in Hacac, bonded to H and C; counted from free Hacac's O bonded to H and C; its own record has a doubt; its sort is unchecked against measurements. Its energy was slow to settle, probably as electrons drifted into a level that the hole pulls down, so every functional's value may include some or all of that transfer.", "HSE06": -0.1}, {"member": "bare zinc-blende ZnS(110)", "note": "1s of O in Hacac, bonded to H and C; counted from free Hacac's O bonded to H and C; its sort is unchecked against measurements", "r²SCAN": 0.56, "HSE06": 0.58, "PBEsol": 0.43}]}, {"quantity": "shift from free Hacac's C bonded to 3 H and C, in eV", "methods_and_checks": ["Plane-wave PAW DFT in VASP 6.6.1, as the difference of total energies with and without a core hole, corrected on a surface for the hole's periodic images. Each functional takes the same structure, which r²SCAN+rVV10 in our DFT code relaxed, mostly from a learned potential's proposal. Each element's binding energies are tied to one measured line, so the functionals' agreement on their size shows little, and it's their changes between members that test them. The runs have a frozen core, and on our test molecules r²SCAN's 2p shifts of Al, Si, P and S were on average 6 to 7% larger than all-electron PySCF's, by up to 0.6 eV, and some metals' were off by as large a share or more. A small shift whose initial- and final-state parts nearly cancel can be off by a larger one. A member with unlike atoms of an element gives the sort that its note names. Unless the quantity names an element, that atom can be of another element from one member to the next, as the one that binds comes first. Outside metals each face has its own zero, its vacuum level, so a change of binding energy between faces includes that of their potentials, and spectra wouldn't show it as it stands. Members can differ in their site and coverage, and their own records have the known errors."], "members": [{"member": "bare GaAs(110)", "note": "1s of C in Hacac, bonded to 3 H and C; counted from free Hacac's C bonded to 3 H and C (the one at 290.88 eV in r²SCAN, 1.50 Å from its heavy neighbour); its sort is unchecked against measurements. Of its like atoms that share a line, only the one with the hole gives the shift. They differ in the gas, so a step to another member can include a change of atom.", "r²SCAN": -0.44, "PBEsol": -0.54}, {"member": "bare InP(110)", "note": "1s of C in Hacac, bonded to 3 H and C; counted from free Hacac's C bonded to 3 H and C (the one at 290.88 eV in r²SCAN, 1.50 Å from its heavy neighbour); its sort is unchecked against measurements. Of its like atoms that share a line, only the one with the hole gives the shift. They differ in the gas, so a step to another member can include a change of atom.", "r²SCAN": -0.43, "PBEsol": -0.53}, {"member": "bare In₀.₅Ga₀.₅As(110)", "note": "1s of C in Hacac, bonded to 3 H and C; counted from free Hacac's C bonded to 3 H and C (the one at 290.88 eV in r²SCAN, 1.50 Å from its heavy neighbour); its own record has a doubt; its sort is unchecked against measurements. Its energy was slow to settle, probably as electrons drifted into a level that the hole pulls down, so every functional's value may include some or all of that transfer. Of its like atoms that share a line, only the one with the hole gives the shift. They differ in the gas, so a step to another member can include a change of atom.", "PBEsol": -0.62}, {"member": "bare zinc-blende ZnS(110)", "note": "1s of C in Hacac, bonded to 3 H and C; counted from free Hacac's C bonded to 3 H and C (the one at 290.88 eV in r²SCAN, 1.50 Å from its heavy neighbour); its sort is unchecked against measurements. Of its like atoms that share a line, only the one with the hole gives the shift. They differ in the gas, so a step to another member can include a change of atom.", "r²SCAN": 0.27, "HSE06": 0.28, "PBEsol": 0.17}]}, {"quantity": "shift from free Hacac's C bonded to H and 2 C, in eV", "methods_and_checks": ["Plane-wave PAW DFT in VASP 6.6.1, as the difference of total energies with and without a core hole, corrected on a surface for the hole's periodic images. Each functional takes the same structure, which r²SCAN+rVV10 in our DFT code relaxed, mostly from a learned potential's proposal. Each element's binding energies are tied to one measured line, so the functionals' agreement on their size shows little, and it's their changes between members that test them. The runs have a frozen core, and on our test molecules r²SCAN's 2p shifts of Al, Si, P and S were on average 6 to 7% larger than all-electron PySCF's, by up to 0.6 eV, and some metals' were off by as large a share or more. A small shift whose initial- and final-state parts nearly cancel can be off by a larger one. A member with unlike atoms of an element gives the sort that its note names. Unless the quantity names an element, that atom can be of another element from one member to the next, as the one that binds comes first. Outside metals each face has its own zero, its vacuum level, so a change of binding energy between faces includes that of their potentials, and spectra wouldn't show it as it stands. Members can differ in their site and coverage, and their own records have the known errors."], "members": [{"member": "bare GaAs(110)", "note": "1s of C in Hacac, bonded to H and 2 C; counted from free Hacac's C bonded to H and 2 C; its own record has a doubt; its sort is unchecked against measurements. Its energy was slow to settle, probably as electrons drifted into a level that the hole pulls down, so every functional's value may include some or all of that transfer.", "HSE06": -0.04, "PBEsol": -0.17}, {"member": "bare InP(110)", "note": "1s of C in Hacac, bonded to H and 2 C; counted from free Hacac's C bonded to H and 2 C; its own record has a doubt; its sort is unchecked against measurements. Its energy was slow to settle, probably as electrons drifted into a level that the hole pulls down, so every functional's value may include some or all of that transfer.", "HSE06": -0.17, "PBEsol": -0.32}, {"member": "bare In₀.₅Ga₀.₅As(110)", "note": "1s of C in Hacac, bonded to H and 2 C; counted from free Hacac's C bonded to H and 2 C; its own record has a doubt; its sort is unchecked against measurements. Its energy was slow to settle, probably as electrons drifted into a level that the hole pulls down, so every functional's value may include some or all of that transfer.", "HSE06": -0.14, "PBEsol": -0.31}, {"member": "bare zinc-blende ZnS(110)", "note": "1s of C in Hacac, bonded to H and 2 C; counted from free Hacac's C bonded to H and 2 C; its own record has a doubt; its sort is unchecked against measurements. Its energy was slow to settle, probably as electrons drifted into a level that the hole pulls down, so every functional's value may include some or all of that transfer.", "HSE06": 0.5, "PBEsol": 0.32}]}, {"quantity": "shift from the substrate's own line, of a surface atom that the species has changed, in eV", "methods_and_checks": ["Plane-wave PAW DFT in VASP 6.6.1, as the difference of total energies with and without a core hole, corrected on a surface for the hole's periodic images. Each functional takes the same structure, which r²SCAN+rVV10 in our DFT code relaxed, mostly from a learned potential's proposal. Each element's binding energies are tied to one measured line, so the functionals' agreement on their size shows little, and it's their changes between members that test them. The runs have a frozen core, and on our test molecules r²SCAN's 2p shifts of Al, Si, P and S were on average 6 to 7% larger than all-electron PySCF's, by up to 0.6 eV, and some metals' were off by as large a share or more. A small shift whose initial- and final-state parts nearly cancel can be off by a larger one. A member with unlike atoms of an element gives the sort that its note names. Unless the quantity names an element, that atom can be of another element from one member to the next, as the one that binds comes first. Outside metals each face has its own zero, its vacuum level, so a change of binding energy between faces includes that of their potentials, and spectra wouldn't show it as it stands. Members can differ in their site and coverage, and their own records have the known errors."], "members": [{"member": "bare GaAs(110)", "note": "2p3/2 of surface Ga bonded to 3 As, and to O of the species; its sort is unchecked against measurements", "r²SCAN": 0.2}, {"member": "bare InP(110)", "note": "3d5/2 of surface In bonded to 3 P, and to O of the species; its sort is unchecked against measurements", "HSE06": 0.17}, {"member": "bare In₀.₅Ga₀.₅As(110)", "note": "2p3/2 of surface Ga bonded to 3 As, and to O of the species; its sort is unchecked against measurements", "r²SCAN": 0.17}, {"member": "bare zinc-blende ZnS(110)", "note": "2p3/2 of surface Zn bonded to 3 S, and to O of the species; its sort is unchecked against measurements", "r²SCAN": -0.07, "HSE06": -0.06}]}]}